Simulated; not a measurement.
{"formula": "K2AuNbSe4", "space_group": "Fddd", "property": "electric field gradients and quadrupole couplings", "method": {"name": "r²SCAN+rVV10", "program": "dft", "known_error": "These runs use's own PAW data, which differ from the ground state's."}, "notes": ["The gradients are for atoms at rest. Vzz is the tensor's principal value of largest size. A coupling is the size of eQVzz/h, for the isotope's tabulated quadrupole moment Q (Stone, IAEA, INDC(NDS)-0833, 2021).", "Spin–orbit coupling is left out, which can move the gradients at and beside Au. In our tests it moved some heavy elements' by next to nothing, and Bi's in Bi₂Se₃ by over half.", "The remaining notes are on the crystal's structure and ground state.", "The gap in r²SCAN+rVV10 is typically 20 to 30% too narrow, by our tests."], "structure": {"origin_choice": 2, "cell": {"a": 5.932, "b": 13.475, "c": 23.444}, "sites": [["K", "16g", 0.125, 0.125, 0.4423], ["Au", "8a", 0.125, 0.125, 0.125], ["Nb", "8b", 0.125, 0.125, 0.625], ["Se", "32h", 0.0986, 0.2674, 0.9357]], "relaxed_in": "r²SCAN+rVV10", "starting_structure": "a calculated one from the Open Quantum Materials Database"}, "values": {"sites": {"K": {"Vzz_1e21_V_per_m2": 0.46, "asymmetry": 0.34, "isotope": "39K", "quadrupole_coupling_size_MHz": 0.673, "highest_NQR_line_MHz": 0.343}, "Au": {"Vzz_1e21_V_per_m2": -13.3, "asymmetry": 0.12, "Vzz_axis": "along a", "isotope": "197Au", "quadrupole_coupling_size_MHz": 175, "highest_NQR_line_MHz": 87.9}, "Nb": {"Vzz_1e21_V_per_m2": 2.47, "asymmetry": 0.19, "isotope": "93Nb", "quadrupole_coupling_size_MHz": 19.1, "highest_NQR_line_MHz": 3.18}, "Se": {"Vzz_1e21_V_per_m2": 17.0, "asymmetry": 0.37}}}, "ground_state": {"method": "r²SCAN+rVV10", "program": "dft", "energy_above_hull_meV_per_atom": 10, "magnetic_order": "none"}, "notes_on_the_results": {"notes": ["By Löwdin's projections in the DFT code, Au's d orbitals hold 9.70 electrons, and dxy + dx²−y² − (dxz + dyz)/2 − dz² is +0.05, with z along the axis of Vzz. These counts move charge from anions to cations, so they compare only between sites with like neighbours, and to about 0.03 electron. A positive imbalance makes Vzz more positive, but uneven p orbitals, which aren't counted, often outweigh it.", "The gradient at Au is less sure than the known error says. Those of linear gold(I) were 11 to 38% too small, and those of square-planar gold(III) up to 1.9 mm/s off, most of all where the measured one is near zero."]}, "run_times": {"this_property": ["r²SCAN+rVV10 single point with electric field gradients (16 atoms, 120 k-points): 21 s on 4 vCPUs (Intel Xeon).", "r²SCAN+rVV10 single point (16 atoms, 120 k-points): 20 s on 16 vCPUs (Intel Xeon).", "Together these used 6.7 vCPU-minutes."]}}